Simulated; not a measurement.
{"formula": "YCu2ScO4", "space_group": "P-3m1", "property": "spin–orbit splittings at the band edges", "method": {"name": "r²SCAN with spin–orbit coupling", "program": "dft", "known_error": "In our tests on 11 semiconductors with no atom heavier than tellurium, r²SCAN's split-off energies were typically 5% under the measured ones (in Carrier and Wei, arXiv:cond-mat/0403409), while its gaps are usually too narrow, and its spin splittings have had only one test against measurement (Sakano et al., arXiv:1205.3005)."}, "notes": ["The bands, and so the gap, were made self-consistent with spin–orbit coupling, with no atom moved.", "The crystal has an inversion, which with time reversal keeps every level twofold, so no band's spins are split.", "The remaining notes are on the crystal's structure and ground state.", "r²SCAN binds monovalent Cu in oxides too weakly against divalent Cu and the metal, by about 0.1 eV for each Cu atom in our test against measurement. So it makes Cu₂O unstable against CuO and Cu, though the real one is stable.", "r²SCAN puts Cu's and Ag's filled d levels too high, so such a compound's gap is typically 0.8 to 1.5 eV too narrow, and can close."], "structure": {"cell": {"a": 3.381, "c": 11.348}, "sites": [["Y", "1a", 0, 0, 0], ["Cu", "2d", "1/3", "2/3", 0.2569], ["Sc", "1b", 0, 0, 0.5], ["O", "2d", "1/3", "2/3", 0.0969], ["O", "2d", "1/3", "2/3", 0.4165]], "relaxed_in": "r²SCAN", "starting_structure": "a calculated one from the Open Quantum Materials Database"}, "values": {"r²SCAN_gap_without_the_coupling_eV": 2.67, "r²SCAN_gap_with_the_coupling_eV": 2.65, "valence_top_at": "H", "conduction_bottom_at": "M", "valence_spin_splitting_meV": 0, "valence_spin_splitting_coefficient_α_eV_Å": 0, "conduction_spin_splitting_meV": 0, "conduction_spin_splitting_coefficient_α_eV_Å": 0}, "ground_state": {"method": "r²SCAN", "program": "dft", "energy_above_hull_meV_per_atom": 59, "magnetic_order": "none"}, "notes_on_the_results": {"notes": ["Without the coupling, neither edge is a threefold level that lies clear of the other bands, so no split-off energy is given."]}, "run_times": {"this_property": ["r²SCAN+SOC single point with band energies (8 atoms, 98 k-points, with a search for the band edges over many further k-points): 7 s on 16 vCPUs (AMD EPYC)."]}}